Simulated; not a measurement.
{"formula": "MnGa2SeS3", "space_group": "P1", "property": "phonon spectrum", "method": {"name": "harmonic phonons by finite displacements in r²SCAN", "program": "The DFT code for the forces and phonopy 4.13 for the dynamical matrices, with our own scripts for the force constants, their interpolation and the sums", "known_error": "In our tests of r²SCAN on magnetic insulators, mostly with a U, the highest optical frequency at Γ, without any longitudinal shift, was typically 1% from the measured one and at worst 35% (17 crystals), and the entropy, which lacks the spins' part, up to 22% too low (4). Those tests had phonopy's usual interpolation, and not this one, which hasn't been tested against measurement. It's least sure for the softest sound waves, which it can make too stiff or too soft, and so for the displacements, above all in layers, chains or molecules."}, "notes": ["The force constants are from frozen waves at 8 distinct wavevectors, on a superlattice that is at least 10 Å across.", "The LO–TO splitting is from Born charges and ε∞ found by perturbation theory with PBEsol+U, on the crystal as relaxed in PBEsol+U, with a U of 3.9 eV on Mn, so the longitudinal modes and the highest frequency are less sure than the rest.", "The optical frequencies at Γ are without the shift of the longitudinal modes.", "The sums over the modes are given whether or not the crystal survives to each temperature, and leave out anharmonicity, thermal expansion and the spins' part.", "An instability between the calculated wavevectors could be missed, as could a weak one to a uniform strain.", "The Debye temperature is that of a Debye spectrum with the same mean frequency, and can lie far from the usual one, which rests on the sound waves.", "Wavevectors q are in the reciprocal axes of the conventional cell.", "The remaining notes are on the crystal's structure and ground state.", "r²SCAN can choose the wrong magnetic order, or give one to a crystal that really has none."], "caution": "The crystal's structure or ground state is in some doubt; see the notes after the results.", "structure": {"cell": {"a": 5.486, "b": 5.558, "c": 6.459, "alpha": 114.55, "beta": 114.6, "gamma": 90.58}, "sites": [["Mn", "1a", 0, 0, 0], ["Ga", "1a", 0.2323, 0.7448, 0.4866], ["Ga", "1a", 0.4854, 0.5056, 0.9913], ["Se", "1a", 0.6044, 0.1344, 0.7164], ["S", "1a", 0.1189, 0.6152, 0.7336], ["S", "1a", 0.3742, 0.3959, 0.2507], ["S", "1a", 0.8583, 0.8654, 0.2509]], "relaxed_in": "r²SCAN", "starting_structure": "a calculated one from the Open Quantum Materials Database"}, "values": {"has_imaginary_modes": false, "highest_frequency_cm-1": 375, "optical_frequencies_at_gamma_cm-1": [90, 102, 108, 123, 133, 152, 190, 214, 238, 248, 261, 266, 307, 322, 330, 342, 348, 350], "highest_longitudinal_frequency_at_gamma_cm-1": 375, "frequencies_at_zone_boundary_cm-1": {"q = (0, 1/2, 1/2)": [46, 67, 86, 91, 104, 114, 118, 130, 145, 185, 216, 228, 242, 255, 267, 320, 332, 337, 347, 353, 367], "q = (1/2, 0, 1/2)": [50, 68, 90, 97, 98, 105, 116, 132, 146, 187, 209, 223, 243, 264, 274, 311, 326, 341, 348, 357, 364], "q = (1/2, 0, 0)": [50, 70, 79, 96, 100, 114, 117, 123, 150, 187, 210, 238, 240, 255, 269, 317, 332, 337, 343, 356, 364], "q = (1/2, 1/2, 0)": [53, 64, 77, 82, 86, 94, 111, 125, 167, 202, 218, 226, 253, 263, 267, 314, 322, 338, 342, 347, 360], "q = (0, 1/2, 0)": [53, 71, 78, 92, 98, 111, 116, 128, 152, 182, 215, 230, 240, 265, 269, 315, 329, 342, 348, 353, 360], "q = (1/2, 1/2, 1/2)": [56, 66, 69, 78, 80, 105, 112, 138, 151, 199, 228, 237, 247, 258, 260, 309, 325, 338, 341, 354, 362], "q = (0, 0, 1/2)": [69, 76, 82, 89, 91, 97, 115, 121, 130, 183, 218, 236, 253, 267, 274, 321, 328, 333, 341, 356, 366]}, "dispersion_cm-1": {"(ζ, 0, 0)": {"ζ = 0": [0, 0, 0, 90, 102, 109, 123, 133, 155, 190, 220, 239, 248, 264, 267, 313, 327, 330, 348, 350, 369], "ζ = 1/8*": [20, 26, 35, 92, 99, 110, 123, 131, 154, 190, 219, 239, 248, 262, 268, 315, 326, 332, 347, 351, 368], "ζ = 1/4*": [36, 48, 65, 91, 96, 112, 121, 126, 152, 188, 217, 238, 246, 258, 268, 317, 327, 334, 345, 353, 366], "ζ = 3/8*": [47, 64, 80, 90, 100, 113, 118, 124, 151, 187, 212, 238, 242, 256, 269, 317, 330, 336, 344, 356, 364], "ζ = 1/2": [50, 70, 79, 96, 100, 114, 117, 123, 150, 187, 210, 238, 240, 255, 269, 317, 332, 337, 343, 356, 364]}, "(0, ζ, 0)": {"ζ = 0": [0, 0, 0, 90, 103, 108, 123, 133, 154, 191, 214, 243, 250, 263, 272, 308, 326, 342, 348, 349, 360], "ζ = 1/8*": [20, 25, 35, 89, 103, 108, 121, 131, 154, 190, 214, 242, 249, 263, 271, 309, 326, 342, 348, 350, 360], "ζ = 1/4*": [37, 48, 65, 85, 102, 110, 117, 128, 154, 187, 214, 239, 246, 265, 270, 312, 328, 341, 348, 351, 360], "ζ = 3/8*": [49, 64, 79, 87, 99, 112, 116, 127, 153, 184, 214, 234, 241, 265, 269, 314, 329, 342, 348, 352, 360], "ζ = 1/2": [53, 71, 78, 92, 98, 111, 116, 128, 152, 182, 215, 230, 240, 265, 269, 315, 329, 342, 348, 353, 360]}, "(0, 0, ζ)": {"ζ = 0": [0, 0, 0, 90, 102, 108, 123, 133, 159, 190, 216, 242, 249, 261, 275, 308, 322, 336, 345, 350, 370], "ζ = 1/8*": [23, 23, 33, 90, 101, 107, 120, 131, 156, 190, 216, 241, 249, 262, 274, 310, 324, 335, 345, 350, 370], "ζ = 1/4*": [44, 44, 64, 91, 98, 102, 113, 126, 149, 188, 217, 239, 251, 265, 274, 314, 328, 334, 343, 352, 368], "ζ = 3/8*": [61, 63, 85, 91, 94, 98, 108, 122, 139, 185, 218, 237, 253, 267, 274, 319, 330, 332, 341, 355, 367], "ζ = 1/2": [69, 76, 82, 89, 91, 97, 115, 121, 130, 183, 218, 236, 253, 267, 274, 321, 328, 333, 341, 356, 366]}}, "density_of_states": {"bin_width_cm-1": 20, "percent_of_modes": [0, 1, 5, 7, 11, 9, 5, 4, 1, 5, 4, 6, 6, 8, 0, 4, 9, 12, 4]}, "mean_frequency_cm-1": 206, "mean_frequency_by_element_cm-1": {"Mn": 162, "Ga": 180, "Se": 153, "S": 256}, "debye_temperature_of_the_mean_frequency_K": 395, "widest_gap_cm-1": 30, "branch_groups": [{"branches": 9, "range_cm-1": [0, 167], "kinetic_energy_percent": {"Ga": 38, "S": 26, "Mn": 19, "Se": 18}}, {"branches": 6, "range_cm-1": [182, 277], "kinetic_energy_percent": {"S": 34, "Ga": 24, "Se": 23, "Mn": 19}}, {"branches": 6, "range_cm-1": [307, 375], "kinetic_energy_percent": {"S": 78, "Ga": 19}}], "zero_point_energy_meV_per_atom": 38.3, "vibrational_free_energy_meV_per_atom": {"50 K": 38, "100 K": 34, "200 K": 17, "298 K": -9, "600 K": -133, "1000 K": -357}, "vibrational_entropy_J_per_K_mol_atoms": {"50 K": 3.4, "100 K": 10.1, "200 K": 21.9, "298 K": 30.5, "600 K": 47.0, "1000 K": 59.6}, "isochoric_heat_capacity_J_per_K_mol_atoms": {"50 K": 6.4, "100 K": 13.3, "200 K": 20.3, "298 K": 22.6, "600 K": 24.3, "1000 K": 24.7}, "isochoric_specific_heat_at_298_K_J_per_g_K": 0.428, "mean_on_site_force_constant_N_per_m": {"Mn": 108, "Ga": 175, "Se": 136, "S": 143}, "rms_displacement_along_one_axis_at_298_K_Å": {"Mn": 0.114, "Ga": 0.102, "Se": 0.104, "S": 0.105}, "rms_displacement_along_one_axis_at_0_K_Å": {"Mn": 0.051, "Ga": 0.044, "Se": 0.044, "S": 0.053}, "rms_displacement_by_axis_at_298_K_Å": {"Mn": {"a": 0.11, "b": 0.106, "c": 0.116}, "Ga": {"a": 0.103, "b": 0.103, "c": 0.098}, "Se": {"a": 0.101, "b": 0.104, "c": 0.111}, "S": {"a": 0.105, "b": 0.104, "c": 0.1}}}, "ground_state": {"method": "r²SCAN", "program": "dft", "energy_above_hull_meV_per_atom": 3, "magnetic_order": "antiferromagnetic"}, "notes_on_the_results": {"notes": ["For the interpolation, each force constant, apart from the dipoles' part, which is summed by Ewald's method, is shared among its pair's periodic images, with weights that fall as the seventh power of their distance, and the shares are then adjusted to meet Born and Huang's conditions of rotational invariance and zero stress. That leaves the modes at the superlattice's own wavevectors as they were calculated.", "The zone's boundary is listed only where a wave doubles the cell. The softest mode there has 38% of its kinetic energy on Ga, 28% on Se, 18% on S and 16% on Mn.", "The forces are those of its calculated antiferromagnetic order at 0 K.", "The dispersion's lines are in the reciprocal axes of the conventional cell, and run from Γ up to the wave that doubles the primitive cell. A point with * is interpolated, which is least sure for the lowest branches, and can make a real mode imaginary, or an imaginary one real. At ζ = 0 the longitudinal modes have their shift for that direction.", "The remaining notes are on the crystal's structure and ground state.", "Without a U, the gap in r²SCAN of a compound with moments on an open d shell can be several times too narrow."]}, "run_times": {"this_property": ["r²SCAN single point, 190 runs (spin-polarised): from 11 s (14 atoms, 96 k-points) to 85 s (28 atoms, 48 k-points) on 16 vCPUs (AMD EPYC), summing to 91 min.", "PBEsol+U single point (14 atoms, 32 k-points, spin-polarised): 17 s on 4 vCPUs (AMD EPYC).", "PBEsol+U single point (14 atoms, 140 k-points, spin-polarised): 20 s on 16 vCPUs (AMD EPYC).", "PBEsol+U relaxation (14 atoms, 32 k-points, spin-polarised, 6 steps): 18 s on 16 vCPUs (AMD EPYC).", "PBEsol+U single point with band energies, 2 runs (14 atoms, 140 k-points, spin-polarised): 20 s (bands at 14 k-points) and 34 s (bands at 100 k-points) on 16 vCPUs (AMD EPYC).", "PBEsol+U DFPT permittivity and Born charges with their ground state (14 atoms, 60 k-points, further k-points of its own for the field's response, spin-polarised): 81 s on 16 vCPUs (AMD EPYC).", "phonopy, phonon spectrum and thermal properties from given force constants (7 atoms): 3 s on 4 vCPUs (AMD EPYC).", "phonopy, phonon spectrum and thermal properties from given force constants (7 atoms): 16 s on 1 vCPU (Intel Xeon).", "phonopy, phonon density of states from given force constants (7 atoms): 7 s on 1 vCPU (Intel Xeon).", "phonopy, phonon dispersion from given force constants (7 atoms): 1 s on 1 vCPU (Intel Xeon).", "Together these used 25 vCPU-hours."]}}